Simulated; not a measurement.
{"formula": "Cs2KCeBr6", "space_group": "Fm-3m", "property": "magnetic ground state among collinear orders", "method": {"name": "r²SCAN+U (U = 1 eV on Ce)", "program": "dft", "known_error": "On oxides and halides of Ce and uranium we have tested it on only two measured magnets, which are too few to give its error."}, "notes": ["The moments are spins alone, and a site's is that within a sphere whose radius is about 0.4 of its atom's shortest bond.", "The electrons with a U may settle in several states, and this is the lowest that a search found in this cell. The moment on Ce is the spin alone, without the orbital moment, which opposes the spin and is usually larger.", "In our tests on UO₂, CeO₂ and CeF₃, the gap in r²SCAN+U was about 1 to 3 eV too narrow (against the measured gaps in Chen and Kaltsoyannis, J. Phys. Chem. C 126, 11426, 2022; Lukens et al., Chemical Science, 2023; and Itoh et al., Journal of Luminescence, 2009)."], "caution": "Some of these results are doubtful; see the notes after them.", "structure": {"cell": {"a": 12.003}, "sites": [["Cs", "8c", 0.25, 0.25, 0.25], ["K", "4a", 0, 0, 0], ["Ce", "4b", 0.5, 0.5, 0.5], ["Br", "24e", 0.2591, 0, 0]], "relaxed_in": "r²SCAN+U (U = 1 eV on Ce)", "starting_structure": "a calculated one from the Materials Project"}, "values": {"magnetic_order": "ferromagnetic", "kind_of_order_is_decided_in_this_method": false, "net_moment_μB_per_formula_unit": 1.0, "magnetisation_T": 0.027, "site_moments_μB": {"Ce": 1.0}, "list_of_orders": [{"order": "spins opposed in half of the Ce–Ce pairs at 8.49 Å", "energy_meV_per_magnetic_atom": -0.1}, {"order": "parallel spins", "energy_meV_per_magnetic_atom": 0}, {"order": "spins opposed in 2/3 of the Ce–Ce pairs at 8.49 Å", "energy_meV_per_magnetic_atom": 0.0}, {"order": "no moments", "energy_meV_per_magnetic_atom": 982}]}, "ground_state": {"method": "r²SCAN+U", "program": "dft", "energy_above_hull_meV_per_atom": 27}, "notes_on_the_results": {"notes": ["By their coarse meshes of k-points, the list's energies can be several meV off.", "The magnetic order is undecided, since the lowest states are too close to rank with confidence. One of them has opposed spins and no net moment, and the values are for another. The spins lie 8.5 Å or more apart and hardly couple, so they would be paramagnetic at all but the lowest temperatures.", "This is the lowest state found from four collinear starts. The list's distances and energies, per Ce, are from rougher runs with fewer k-points, on the structure relaxed from parallel spins. With the full k-points, and relaxed only where that promised a gain, the best other state lies within 0.1 meV per Ce of it. In the list, the state at +982 is a metal."]}}